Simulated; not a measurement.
{"formula": "Li2CO3", "space_group": "C2/c", "property": "relaxed structure and ground state", "method": {"name": "LDA", "program": "dft", "in_general": "The crystal is relaxed with density functional theory in a plane-wave PAW code, using LDA, the local density approximation, with spin. DFT starts from a learned potential's guess (PET-MAD or PET-OMat) where that lies near the starting structure, and from the starting structure too where the guess goes far. A few collinear magnetic orders are tried wherever a moment survives, and the relaxation keeps the starting symmetry unless such an order lowers it. All this is at 0 K, for perfectly ordered crystals, without zero-point energy, spin–orbit coupling, a Hubbard U or long-range dispersion forces.", "caveats": ["Its PAW files were made for PBE, and in tests two programs' LDA formation energies typically differed by 0.01 eV per atom, and by 0.02 in oxides."]}, "values": {"volume_Å3_per_atom": 9.02, "density_g_per_cm3": 2.27, "formation_energy_eV_per_atom": -2.163, "band_gap_eV": 4.99, "least_direct_gap_eV": 5.06, "magnetic_order": "none"}, "structure": {"cell": {"a": 8.302, "b": 4.915, "c": 5.907, "beta": 116.07}, "sites": [["Li", "8f", 0.1943, 0.0582, 0.3276], ["C", "4e", 0, 0.57, 0.25], ["O", "4e", 0, 0.8281, 0.25], ["O", "8f", 0.147, 0.4379, 0.3085]], "relaxed_in": "LDA", "starting_structure": "a measured one from the Crystallography Open Database", "before_relaxation": {"space_group": "C2/c", "cell": {"a": 8.353, "b": 4.974, "c": 6.189, "beta": 114.68}, "sites": [["Li", "8f", 0.1955, 0.0557, 0.3312], ["C", "4e", 0, 0.5676, 0.25], ["O", "4e", 0, 0.8231, 0.25], ["O", "8f", 0.1468, 0.4366, 0.3136]]}}, "measured": ["Measured at an unlisted temperature: a = 8.353 Å, b = 4.974 Å, c = 6.189 Å and β = 114.68° (Idemoto et al., Journal of Physics and Chemistry of Solids, 1998; COD 9009642). The relaxed volume is 7.3% smaller. In the measured cell, the relaxed fractional coordinates put every atom within 0.04 Å of its measured place."], "notes_on_the_results": {"notes": ["Relaxed Li₂CO₃: space group C2/c, 12 atoms in the primitive cell, 9.02 Å³ per atom, 2.27 g/cm³", "Neighbours: Li has 4 O at 1.86 to 1.97 Å [LiO₄ tetrahedron, angles 94 to 117°]. C has 3 O (1 at 1.27 and 2 at 1.29 Å). O1 has 1 C at 1.27 Å and 2 Li at 1.86 Å. O2 has 1 C at 1.29 Å and 3 Li (1 at 1.90, 1 at 1.91 and 1 at 1.97 Å). The shortest Li–Li distance is 2.63 Å.", "Formation energy: −2.163 eV per atom, from bcc Li (space group Im-3m), graphite (space group P6_3/mmc) and O₂ molecules.", "Magnetism: no moments survive from a start with parallel spins.", "Band gap (LDA): 4.99 eV, indirect, from a point near k = (0, 0.62, 0) to Γ. The least direct gap is 5.06 eV, at Γ. Here k is in the reciprocal axes of the conventional cell."]}, "run_times": {"this_calculation": ["LDA single point, 2 runs (12 atoms): 4 s (72 k-points, spin-polarised) and 14 s (384 k-points) on 4 vCPUs.", "LDA relaxation (12 atoms, 72 k-points, 9 steps): 9 s on 4 vCPUs (AMD EPYC).", "LDA single point with band energies, 2 runs (12 atoms, 80 k-points): 2 s (bands at 32 k-points) and 5 s (bands at 181 k-points) on 4 vCPUs (AMD EPYC).", "Together these used 2.3 vCPU-minutes."]}}